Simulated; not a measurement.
{"material": "amorphous SiO₂/largely crystalline HfO₂ with an oxide layer of La", "family": "dipole layers between amorphous silica and largely crystalline hafnia", "design": {"dopant": "La", "codopant": null, "share": 50}, "added_cations_1e14_per_cm2": {"La": 7.26}, "method": "Learned potentials made this structure. NEP89 quenched the two films, and PET-MAD relaxed them, and then, with every mass set to 25 u, melted the middle of the stack at 5000 K, held it at 3200 K for 4.5 ps, cooled it to 1400 K in 9 ps and then to 100 K, and relaxed it. r²SCAN at 500 eV (PAW, Γ point, dipole correction) then relaxed it for up to 12 steps, towards 0.12 eV/Å. Atoms tagged 0 stayed where the potentials put them, and those tagged 2 moved as one body. The undoped stacks' and crystalline oxides' values were calculated beforehand in the DFT code, with the same PAW files. A threshold shift is the vacuum step of a blank, which is the same stack with a layer of HfO₂, less this stack's.", "check_against_measurements": "This method missed its check: for six elements, differences between mean shifts were 0.32 V off, where 0.25 was allowed and predicting no change gives 0.44. That supports a large change's direction, and not its size. The other quantities are unchecked.", "limits": "There is no silicon channel, gate metal or fixed charge, and the layer was put at the interface by hand. The potentials have no explicit long-range electrostatics. PET-MAD's energies favour large dipoles more than r²SCAN's do, so it probably exaggerates differences between layers. The slab's free faces can set its gap. The melt's height is fixed by an assumed volume for each oxide, which the added thickness mostly repeats.", "note": "This is one small glass. Its step scatters from glass to glass by 0.6 to 1.2 V, depending on the layer, so only the mean of many is a prediction. A state's shares are as the DFT code divides it among the atoms, and another division would give other shares.", "zero_of_the_shifts": "The blank only adds HfO₂ to HfO₂, which should shift nothing, yet its vacuum step lies 0.26 ± 0.05 V from that of the stack with no layer, for an unknown cause. So the zero of these shifts is unsure by about that much, and those from the blank were mostly more negative than the measured ones.", "threshold_shift_of_all_cells_V": {"mean": -0.573, "standard_error": 0.06, "cells": 127, "mean_from_the_stack_with_no_layer": -0.309}, "r2SCAN": {"vacuum_step_hafnia_less_silica_eV": 0.488, "slab_gap_eV": 3.705, "highest_filled_state_shares": {"O": 0.93, "Si": 0.0, "Hf": 0.07, "La": 0.0}, "lowest_empty_state_shares": {"O": 0.36, "Si": 0.07, "Hf": 0.04, "La": 0.53}, "threshold_shift_V": -0.942, "largest_force_left_eV_per_angstrom": 0.072, "dopants": {"La": {"effective_coordination_number": 5.73, "oxygen_bond_angstrom": 2.483, "share_of_its_oxygens_on_Si": 0.39, "share_of_its_oxygens_on_Hf": 0.76}}, "Si_O_Si_bridges": 40, "oxygens_on_one_Si": 16, "O_O_bonds": 0}, "structure_from_the_learned_potentials": {"cell_angstrom": [10.5, 10.5, 30.0], "elements": "O O Si Si Si O O O Si O O Si O O Si O Si O Si Si O O O O O Si O Si O O O O Si O Si Si O O Si O O O O Si O O O O O O Si O O Si O O O O O O Si O Si O Si Si O O O Si Si O O O O O O O Hf O O Hf O Hf O Hf Hf O Hf O Hf Hf O O Hf O O O Hf O O O O O O Hf O O Hf O O Hf O O Hf O Hf O Hf O Hf Hf Hf O Hf O Hf O O O Hf O O O O O O O O O Hf O O Hf O O O La O O O O O La O La La La O La O O La La", "tags": "11100011100110011011101000011110000000100010011110101111001111101011100022111121112122111221121122212221122111211111211112212211121212112211111211111111111111111111", "positions_angstrom": [[5.101, 8.526, 10.517], [9.311, 0.508, 10.864], [10.302, 9.789, 10.451], [5.177, 0.056, 7.027], [10.236, 8.836, 7.413], [8.065, 0.122, 8.726], [9.605, 6.057, 11.396], [2.077, 2.222, 10.603], [5.726, 2.954, 14.121], [1.141, 4.42, 7.806], [4.697, 5.555, 5.846], [0.68, 5.652, 11.301], [3.338, 4.13, 16.028], [2.021, 5.082, 5.442], [1.091, 3.98, 6.24], [2.835, 8.595, 14.01], [9.064, 6.697, 15.055], [6.965, 6.523, 6.99], [7.885, 0.836, 10.176], [4.836, 4.709, 9.656], [1.138, 6.125, 9.77], [5.476, 10.496, 8.59], [8.224, 6.987, 9.371], [4.266, 1.364, 6.628], [8.49, 2.088, 6.997], [3.159, 6.142, 5.972], [2.283, 10.496, 5.656], [5.205, 10.092, 10.14], [1.636, 6.251, 12.41], [0.475, 1.75, 12.785], [5.371, 6.032, 10.404], [9.384, 10.019, 6.617], [2.674, 8.983, 6.17], [4.204, 9.258, 6.747], [2.622, 1.268, 6.64], [8.585, 3.684, 6.653], [8.774, 4.814, 7.834], [2.877, 6.382, 7.559], [2.357, 0.83, 9.854], [6.706, 0.15, 6.421], [2.934, 7.616, 5.288], [1.292, 8.655, 7.002], [1.338, 10.254, 10.588], [8.154, 0.487, 7.148], [1.854, 2.555, 6.062], [6.621, 0.057, 10.891], [3.241, 4.684, 9.463], [7.561, 7.463, 14.909], [5.284, 3.448, 10.576], [9.471, 7.399, 7.22], [6.611, 3.207, 11.482], [7.084, 4.106, 6.063], [7.336, 7.586, 11.662], [1.409, 2.781, 11.969], [6.368, 2.184, 12.806], [5.312, 6.967, 12.883], [10.009, 3.853, 5.807], [5.543, 4.683, 8.21], [2.481, 3.348, 13.081], [9.692, 8.57, 11.35], [8.749, 7.281, 10.876], [7.637, 2.406, 10.469], [3.894, 9.804, 14.094], [2.164, 1.002, 8.2], [5.715, 7.275, 11.34], [2.068, 5.464, 8.623], [0.51, 4.035, 11.481], [3.805, 0.345, 10.365], [7.207, 4.511, 12.185], [8.352, 6.4, 7.852], [6.032, 5.204, 6.736], [10.206, 9.215, 8.993], [9.355, 3.291, 23.067], [1.849, 10.152, 22.448], [10.375, 8.099, 20.141], [9.162, 3.078, 18.094], [8.447, 7.455, 18.274], [2.372, 7.021, 18.933], [3.292, 8.552, 22.897], [6.9, 3.646, 15.064], [5.24, 3.515, 20.069], [4.978, 0.471, 16.85], [9.934, 8.636, 24.712], [5.986, 3.714, 21.873], [1.88, 1.557, 24.373], [3.061, 1.516, 22.71], [6.648, 5.646, 13.91], [4.93, 5.673, 21.838], [3.766, 2.589, 19.178], [4.109, 3.334, 22.863], [8.667, 1.373, 22.863], [10.168, 10.103, 20.464], [1.385, 10.212, 19.389], [6.791, 4.708, 23.608], [5.922, 10.196, 21.892], [1.905, 6.531, 16.146], [9.746, 6.986, 22.826], [7.193, 7.699, 24.638], [5.917, 6.572, 23.687], [9.411, 5.738, 20.352], [9.86, 10.127, 22.572], [1.485, 3.508, 22.574], [1.961, 8.604, 24.527], [6.638, 1.765, 22.007], [9.224, 1.406, 20.948], [0.606, 6.878, 24.287], [1.703, 6.768, 22.588], [5.376, 2.453, 17.678], [4.231, 6.497, 20.069], [2.646, 5.289, 20.781], [1.872, 4.983, 24.596], [3.401, 9.928, 19.476], [7.054, 5.064, 17.804], [4.329, 5.399, 18.232], [5.523, 4.376, 16.861], [9.452, 5.944, 16.452], [8.7, 5.196, 22.828], [6.079, 7.244, 19.59], [9.023, 5.036, 18.254], [3.285, 0.982, 17.952], [0.912, 6.386, 20.396], [3.004, 5.128, 22.888], [0.492, 3.34, 24.268], [4.323, 9.169, 17.869], [8.362, 8.495, 23.233], [9.876, 1.375, 24.555], [2.704, 2.582, 14.869], [7.735, 4.23, 21.236], [5.31, 0.132, 20.031], [7.36, 10.289, 23.231], [2.357, 5.309, 17.611], [9.896, 5.166, 24.608], [2.143, 3.401, 18.426], [5.377, 8.344, 22.45], [7.44, 6.844, 22.207], [3.416, 8.324, 20.823], [3.922, 6.719, 23.948], [4.288, 10.476, 23.135], [6.731, 10.451, 17.397], [8.744, 5.452, 14.053], [8.027, 7.363, 20.229], [3.116, 1.408, 20.661], [7.975, 9.194, 21.001], [0.668, 10.225, 24.161], [8.71, 0.629, 14.17], [10.125, 7.894, 14.866], [0.683, 10.058, 16.38], [7.552, 1.581, 19.194], [0.829, 2.457, 15.487], [5.089, 9.618, 15.274], [5.491, 6.008, 15.611], [4.862, 1.975, 15.07], [0.519, 5.524, 18.515], [0.349, 8.056, 17.377], [9.351, 0.142, 18.725], [3.104, 6.234, 14.132], [6.334, 7.872, 17.24], [7.019, 9.733, 13.581], [4.882, 10.066, 12.859], [0.608, 1.482, 17.756], [4.953, 4.286, 13.644], [2.864, 0.549, 14.53], [9.315, 2.807, 14.094], [0.604, 9.975, 14.197]]}, "structure_after_r2SCAN": {"cell_angstrom": [10.5, 10.5, 30.0], "elements": "O O Si Si Si O O O Si O O Si O O Si O Si O Si Si O O O O O Si O Si O O O O Si O Si Si O O Si O O O O Si O O O O O O Si O O Si O O O O O O Si O Si O Si Si O O O Si Si O O O O O O O Hf O O Hf O Hf O Hf Hf O Hf O Hf Hf O O Hf O O O Hf O O O O O O Hf O O Hf O O Hf O O Hf O Hf O Hf O Hf Hf Hf O Hf O Hf O O O Hf O O O O O O O O O Hf O O Hf O O O La O O O O O La O La La La O La O O La La", "tags": "11100011100110011011101000011110000000100010011110101111001111101011100022111121112122111221121122212221122111211111211112212211121212112211111211111111111111111111", "positions_angstrom": [[5.057, 8.546, 10.415], [9.32, 0.575, 10.819], [10.281, 9.827, 10.434], [5.177, 0.056, 7.027], [10.236, 8.836, 7.413], [8.065, 0.122, 8.726], [9.551, 6.119, 11.318], [2.02, 2.258, 10.551], [5.668, 2.992, 14.009], [1.141, 4.42, 7.806], [4.697, 5.555, 5.846], [0.618, 5.717, 11.211], [3.279, 4.196, 15.867], [2.021, 5.082, 5.442], [1.091, 3.98, 6.24], [2.754, 8.665, 13.782], [8.994, 6.756, 14.911], [6.965, 6.523, 6.99], [7.878, 0.866, 10.152], [4.816, 4.717, 9.642], [1.118, 6.197, 9.698], [5.476, 10.496, 8.59], [8.171, 7.036, 9.337], [4.266, 1.364, 6.628], [8.49, 2.088, 6.997], [3.159, 6.142, 5.972], [2.283, 10.496, 5.656], [5.181, 10.135, 10.163], [1.547, 6.315, 12.332], [0.39, 1.858, 12.702], [5.344, 6.06, 10.339], [9.384, 10.019, 6.617], [2.674, 8.983, 6.17], [4.204, 9.258, 6.747], [2.622, 1.268, 6.64], [8.585, 3.684, 6.653], [8.774, 4.814, 7.834], [2.877, 6.382, 7.559], [2.331, 0.857, 9.851], [6.706, 0.15, 6.421], [2.934, 7.616, 5.288], [1.292, 8.655, 7.002], [1.322, 10.271, 10.593], [8.154, 0.487, 7.148], [1.854, 2.555, 6.062], [6.629, 0.081, 10.869], [3.219, 4.686, 9.468], [7.486, 7.505, 14.772], [5.249, 3.44, 10.531], [9.471, 7.399, 7.22], [6.599, 3.233, 11.407], [7.084, 4.106, 6.063], [7.268, 7.626, 11.616], [1.326, 2.871, 11.879], [6.366, 2.218, 12.724], [5.222, 6.997, 12.792], [10.009, 3.853, 5.807], [5.543, 4.683, 8.21], [2.389, 3.478, 12.976], [9.61, 8.64, 11.336], [8.684, 7.343, 10.844], [7.611, 2.439, 10.375], [3.813, 9.872, 13.852], [2.164, 1.002, 8.2], [5.653, 7.316, 11.268], [2.068, 5.464, 8.623], [0.453, 4.104, 11.316], [3.79, 0.415, 10.329], [7.176, 4.56, 12.067], [8.352, 6.4, 7.852], [6.032, 5.204, 6.736], [10.206, 9.215, 8.993], [9.277, 3.311, 22.864], [1.771, 10.172, 22.245], [10.284, 8.126, 19.961], [9.091, 3.118, 17.866], [8.364, 7.53, 18.087], [2.272, 7.078, 18.774], [3.214, 8.572, 22.693], [6.824, 3.686, 14.966], [5.171, 3.535, 19.866], [4.894, 0.5, 16.682], [9.856, 8.655, 24.508], [5.913, 3.732, 21.676], [1.802, 1.577, 24.17], [2.983, 1.535, 22.507], [6.582, 5.692, 13.791], [4.854, 5.697, 21.636], [3.68, 2.619, 19.005], [4.031, 3.354, 22.659], [8.588, 1.392, 22.659], [10.071, 10.127, 20.272], [1.287, 10.215, 19.19], [6.712, 4.728, 23.404], [5.848, 10.224, 21.692], [1.826, 6.598, 15.999], [9.668, 7.005, 22.622], [7.114, 7.718, 24.435], [5.839, 6.592, 23.483], [9.328, 5.77, 20.165], [9.782, 10.147, 22.368], [1.406, 3.527, 22.37], [1.883, 8.623, 24.323], [6.571, 1.78, 21.783], [9.16, 1.445, 20.744], [0.528, 6.898, 24.083], [1.625, 6.787, 22.385], [5.289, 2.476, 17.492], [4.152, 6.548, 19.899], [2.576, 5.319, 20.578], [1.794, 5.002, 24.393], [3.31, 9.976, 19.292], [6.977, 5.103, 17.692], [4.251, 5.482, 18.071], [5.441, 4.424, 16.752], [9.366, 5.989, 16.296], [8.621, 5.215, 22.624], [5.994, 7.298, 19.412], [8.956, 5.067, 18.088], [3.181, 1.025, 17.764], [0.825, 6.424, 20.229], [2.925, 5.148, 22.684], [0.414, 3.36, 24.064], [4.245, 9.215, 17.689], [8.284, 8.515, 23.03], [9.798, 1.395, 24.351], [2.644, 2.644, 14.722], [7.655, 4.246, 21.022], [5.214, 0.196, 19.833], [7.281, 10.308, 23.027], [2.273, 5.371, 17.454], [9.818, 5.186, 24.404], [2.078, 3.453, 18.248], [5.298, 8.363, 22.246], [7.362, 6.87, 21.998], [3.34, 8.379, 20.627], [3.844, 6.738, 23.745], [4.209, 10.496, 22.931], [6.66, 10.472, 17.158], [8.678, 5.504, 13.918], [7.933, 7.398, 20.036], [3.0, 1.428, 20.456], [7.886, 9.232, 20.793], [0.59, 10.245, 23.957], [8.664, 0.691, 14.065], [10.034, 7.961, 14.706], [0.645, 10.128, 16.2], [7.473, 1.62, 19.007], [0.787, 2.546, 15.386], [4.959, 9.692, 15.066], [5.427, 6.041, 15.483], [4.787, 2.002, 14.922], [0.439, 5.579, 18.338], [0.252, 8.143, 17.259], [9.267, 0.15, 18.527], [3.036, 6.286, 14.027], [6.239, 7.902, 17.084], [6.97, 9.81, 13.524], [4.839, 10.089, 12.633], [0.544, 1.522, 17.616], [4.907, 4.314, 13.499], [2.794, 0.638, 14.23], [9.255, 2.889, 14.103], [0.55, 10.02, 14.025]]}, "run_times": ["melt and quench of 2 cells with the learned potential PET-MAD, 64 runs (164 atoms): 2,375 to 5,383 s each on 4 vCPUs (AMD EPYC, Intel Xeon).", "r²SCAN relaxation, 128 runs (164 atoms): 133 to 978 s each on 16 vCPUs (AMD EPYC, Intel Xeon).", "HSE06 single point, 4 runs (164 atoms): 462 to 799 s each on 16 vCPUs (AMD EPYC, Intel Xeon)."]}